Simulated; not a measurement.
{"formula": "SrAg3In", "space_group": "Cm", "property": "electric field gradients and quadrupole couplings", "method": {"name": "r²SCAN", "program": "dft", "known_error": "In our tests on 74 crystals, 83 quadrupole couplings of various elements lay typically 10% from the measured ones, and within 25% four times in five, though small ones can be far off."}, "notes": ["The gradients are for atoms at rest. Vzz is the tensor's principal value of largest size. A coupling is the size of eQVzz/h, for the isotope's tabulated quadrupole moment Q (Stone, IAEA, INDC(NDS)-0833, 2021). A site's number counts its element's sites in the structure's order.", "Spin–orbit coupling is left out, which can move the gradients at and beside In. In our tests it moved some heavy elements' by next to nothing, and Bi's in Bi₂Se₃ by over half."], "caution": "Some of these results are doubtful; see the notes after them.", "structure": {"cell": {"a": 11.273, "b": 4.779, "c": 5.207, "beta": 119.72}, "sites": [["Sr", "2a", 0, 0, 0], ["Ag", "2a", 0.2605, 0, 0.6982], ["Ag", "2a", 0.6385, 0, 0.7318], ["Ag", "2a", 0.738, 0, 0.3371], ["In", "2a", 0.3636, 0, 0.3076]], "relaxed_in": "r²SCAN", "starting_structure": "a calculated one from the Alexandria database"}, "values": {"sites": {"Sr": {"Vzz_1e21_V_per_m2": 3.49, "asymmetry": 0.74, "isotope": "87Sr", "quadrupole_coupling_size_MHz": 25.7, "highest_NQR_line_MHz": 4.1}, "Ag1": {"Vzz_1e21_V_per_m2": 9.83, "asymmetry": 0.61}, "Ag2": {"Vzz_1e21_V_per_m2": -2.17, "asymmetry": 0.61}, "Ag3": {"Vzz_1e21_V_per_m2": 10.3, "asymmetry": 0.14}, "In": {"Vzz_1e21_V_per_m2": -8.76, "asymmetry": 0.59, "Vzz_axis": "along c", "isotope": "115In", "quadrupole_coupling_size_MHz": 163, "highest_NQR_line_MHz": 26.5}}}, "ground_state": {"method": "r²SCAN", "program": "dft", "energy_above_hull_meV_per_atom": 66, "magnetic_order": "none"}, "notes_on_the_results": {"notes": ["By Löwdin's projections, In's p orbital along the axis of Vzz holds 0.96 electrons, and the two across it 0.84 each on average. These counts move charge from anions to cations, so they compare only between sites with like neighbours, and to about 0.03 electron. In our tests an imbalance of under 0.2 electron followed the gradient poorly.", "At Sr, Ag1, Ag2 and Ag3, a coarser mesh of k-points may change the gradient by up to a quarter, or by 0.04 × 10²¹ V/m² where it is small."]}, "run_times": {"this_property": ["r²SCAN single point with electric field gradients, 2 runs (5 atoms): 19 s (1,620 k-points) and 48 s (3,456 k-points) on 16 vCPUs (AMD EPYC).", "r²SCAN single point (5 atoms, 768 k-points): 54 s on 4 vCPUs (AMD EPYC).", "Together these used 21 vCPU-minutes."]}}